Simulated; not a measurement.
{"formula": "Sc2IrGa3", "space_group": "P6_3/mmc", "property": "Mössbauer parameters", "of": {"nucleus": "193Ir"}, "method": {"name": "r²SCAN", "program": "dft", "known_error": "These runs use's own PAW data, which differ from the ground state's."}, "notes": ["Spin–orbit coupling is left out, which can move the gradients at and beside Ir. In our tests it moved some heavy elements' by next to nothing, and Bi's in Bi₂Se₃ by over half."], "caution": "The crystal's structure or ground state is in some doubt; see the notes after the results.", "values": {"sites": {"Ir": {"isomer_shift_mm_per_s": 0.05, "quadrupole_splitting_mm_per_s": 1.65, "Vzz_1e21_V_per_m2": 10.7, "asymmetry": 0, "Vzz_axis": "along c"}}}, "structure": {"cell": {"a": 5.236, "c": 8.379}, "sites": [["Sc", "4f", "1/3", "2/3", 0.0534], ["Ir", "2a", 0, 0, 0], ["Ga", "6h", 0.831, 0.662, 0.25]], "relaxed_in": "r²SCAN", "starting_structure": "a calculated one from the Open Quantum Materials Database"}, "ground_state": {"method": "r²SCAN", "program": "dft", "energy_above_hull_meV_per_atom": 24, "magnetic_order": "none"}, "notes_on_the_results": {"notes": ["The parameters are for atoms at rest. Velocities are for the γ ray of 73 keV. The splitting has the sign of eQVzz, for the ground level's tabulated quadrupole moment Q of +751 mb (Stone, IAEA, INDC(NDS)-0833, 2021).", "By Löwdin's projections in the DFT code, Ir's d orbitals hold 8.04 electrons, and dxy + dx²−y² − (dxz + dyz)/2 − dz² is +0.09, with z along the axis of Vzz. These counts move charge from anions to cations, so they compare only between sites with like neighbours, and to about 0.03 electron. A positive imbalance makes Vzz more positive, but uneven p orbitals, which aren't counted, often outweigh it.", "The isomer shift is against Ir metal, from the density at the nucleus by a straight line that is fitted to the measured shifts of 7 sites. So few sites make the known error itself unsure, and five of them are complex ions, which we calculated in salts of our own choice.", "The remaining notes are on the crystal's structure and ground state.", "The ground state's bands, in r²SCAN, touch or overlap only slightly, and that functional can close a real gap."]}, "run_times": {"this_property": ["r²SCAN single point with electric field gradients (12 atoms, 1,152 k-points): 20 s on 4 vCPUs (Intel Xeon).", "r²SCAN single point with electric field gradients on a coarser k-mesh as a check (12 atoms, 600 k-points): 36 s on 4 vCPUs (Intel Xeon).", "r²SCAN single point (12 atoms, 600 k-points): 29 s on 4 vCPUs (AMD EPYC).", "Together these used 5.7 vCPU-minutes."]}}